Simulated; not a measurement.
{"formula": "AcIBrF", "space_group": "R3m", "property": "Bader charges", "method": {"name": "r²SCAN+rVV10, with Bader's analysis of the density", "program": "our DFT code", "known_error": "In our tests on over 100 crystals, our DFT code's and VASP's mean charges of an element differed by 0.01 e in the median, and by about 0.3 e at most, in perchlorates, where our DFT code's match a calculation with all the electrons."}, "notes": ["A Bader charge is not an oxidation state: in a salt it's usually smaller, and in an alloy it also counts how the atoms share the space.", "Our own script averages the atoms' charges, and gives any maximum of the density on a bond between two like atoms of a non-metal or metalloid to those atoms.", "The values leave out spin–orbit coupling.", "The remaining notes are on the crystal's structure and ground state.", "The gap of a halide in r²SCAN+rVV10 is typically 25 to 35% too narrow, by our tests.", "With spin–orbit coupling a gap in r²SCAN+rVV10 is usually too narrow, so it needn't be nearer the real one than the gap without."], "values": {"mean_charges_e": {"Ac": 2.25, "I": -0.67, "Br": -0.72, "F": -0.86}, "mean_basin_volumes_Å3": {"Ac": 23.0, "I": 48.2, "Br": 39.1, "F": 13.1}}, "structure": {"cell": {"a": 4.393, "c": 22.377}, "sites": [["Ac", "3a", 0, 0, 0], ["I", "3a", 0, 0, 0.2309], ["Br", "3a", 0, 0, 0.4207], ["F", "3a", 0, 0, 0.667]], "relaxed_in": "r²SCAN+rVV10", "starting_structure": "a calculated one from the Alexandria database"}, "ground_state": {"method": "r²SCAN+rVV10", "program": "our DFT code", "energy_above_hull_meV_per_atom": 10, "magnetic_order": "none"}, "run_times": {"this_property": ["Our DFT code, r²SCAN+rVV10 single point with Bader charges (4 atoms, 338 k-points): 31 s on 4 vCPUs (Intel Xeon)."]}}